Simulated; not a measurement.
{"series": "Substitutional Zn at the 90° Shockley partial (single period) in diamond-cubic elements", "what_changes": "the host", "about": "These values are gathered from the members' own records, and the series may have further members that aren't given here. A pair of members is compared in the methods that have both. The methods disagree on it if two put it in opposite orders, each by more than any stated margin, and it's otherwise too close to tell if one is within that margin. Signs are counted likewise. A percentage is null where the mean size is within the margin. Agreement between methods doesn't show that they're right.", "quantities": [{"quantity": "the binding energy at the best place found, with the Fermi level at mid-gap unless a note says otherwise, in eV (positive for attraction)", "methods_and_checks": ["Plane-wave PAW DFT, on periodic arrays of dislocations 1 to 4 nm apart. r²SCAN relaxed the structures, and the other methods are single points. This kind of calculation missed its small check against measurements. In Si, r²SCAN binds neutral O 44% and neutral B 90% more strongly than measured, and neutral Au 53% more weakly, though measurements average over sites. A weaker check of sites, mostly against images of nitride alloys, passed with 9 of 10: in eight cases in GaN, AlN and diamond (four from one experiment) r²SCAN puts the solute on the observed side of the core, as its size alone would, and in GaN it picks the dislocation that gathers more Al, but not the one that gathers more Mg. Binding energies in other hosts, and the charge levels, are unchecked."], "members": [{"member": "Si", "note": "Its charge is 0 at the core and −1 in the perfect crystal. Its record lists doubts.", "r²SCAN": 1.07, "HSE06": 1.23, "dielectric-dependent r²SCAN hybrid": 1.12}, {"member": "Ge", "note": "Its charge is −2 at the core and −2 in the perfect crystal. Its record lists doubts.", "r²SCAN": 0.46, "HSE06": 0.52, "dielectric-dependent r²SCAN hybrid": 0.48}], "agreement": {"margin": 0.03, "all methods": {"on_each_member's_sign": {"agree": 2, "disagree": 0}, "on_each_pair's_order": {"agree": 1, "disagree": 0}}, "HSE06 against r²SCAN": {"on_each_member's_sign": {"agree": 2, "disagree": 0}, "on_each_pair's_order": {"agree": 1, "disagree": 0}, "mean_difference": 0.11, "mean_absolute_difference_as_percent_of_the_mean_size": 14.4, "mean_absolute_difference_in_changes_between_members_as_percent_of_their_mean_size": 16.4}, "dielectric-dependent r²SCAN hybrid against r²SCAN": {"on_each_member's_sign": {"agree": 2, "disagree": 0}, "on_each_pair's_order": {"agree": 1, "disagree": 0}, "mean_difference": 0.035, "mean_absolute_difference_as_percent_of_the_mean_size": 4.6, "mean_absolute_difference_in_changes_between_members_as_percent_of_their_mean_size": 4.9}}}]}